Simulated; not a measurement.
{"material": "amorphous Zr₆₁Al₃₉ oxide", "nominal_atomic_percent": {"Al": 13.9, "O": 64.35, "Zr": 21.75}, "how_its_cells_were_made": "The learned potential PET-MAD-S 1.6 cooled 6 melts of about 101 atoms (starting temperature 3600 to 4100 K) at 78 to 91 K/ps, with its pressure corrected to DFT's, to 45% of their starting temperature, and then to 300 K in a few ps. VASP, in r²SCAN+rVV10 without spin, then relaxed each glass's atoms and volume at 0 K. Springs kept the hot anions from pairing. So fast a quench leaves more disorder than a real glass has, and the composition may really crystallise or unmix.", "cell": "Number 1 of 6. One cell's values scatter about the glass's.", "atoms_in_the_cell": {"Al": 14, "O": 65, "Zr": 22}, "structure": {"method": "A learned potential's quench, last relaxed in r²SCAN+rVV10 by our DFT code.", "cubic_cell_side_angstrom": 10.546, "positions_angstrom": {"Al": [[6.33, 1.94, 9.29], [4.64, 9.2, 6.65], [0.32, 3.83, 3.64], [9.87, 7.93, 9.53], [6.18, 0.29, 5.24], [5.76, 9.81, 0.73], [3.08, 0.71, 4.93], [1.39, 10.49, 2.48], [2.09, 6.21, 3.05], [10.11, 6.89, 3.72], [5.44, 7.26, 9.34], [0.15, 2.66, 9.67], [2.17, 8.38, 4.88], [0.7, 2.17, 6.69]], "O": [[3.51, 7.81, 6.11], [6.29, 6.09, 8.16], [8.46, 5.3, 1.63], [2.0, 9.37, 1.31], [6.8, 0.28, 10.19], [0.97, 0.55, 7.5], [4.71, 8.43, 0.28], [3.17, 7.64, 3.44], [8.13, 9.03, 6.82], [6.69, 6.53, 5.23], [5.91, 6.29, 2.73], [9.69, 9.47, 4.85], [7.12, 9.17, 1.63], [6.14, 5.92, 0.09], [8.93, 6.41, 9.92], [9.69, 1.58, 0.23], [2.19, 2.88, 7.58], [8.77, 4.83, 7.56], [0.41, 3.79, 5.72], [7.31, 10.1, 4.04], [1.83, 1.72, 9.96], [3.92, 3.86, 10.46], [3.42, 10.52, 6.52], [10.43, 7.53, 7.83], [4.94, 0.63, 1.53], [10.08, 2.62, 8.0], [7.03, 8.16, 9.78], [1.14, 6.97, 4.55], [2.11, 10.02, 4.09], [1.98, 4.58, 3.79], [5.57, 8.86, 5.1], [9.3, 7.04, 5.48], [9.44, 8.39, 0.71], [1.14, 4.3, 9.77], [7.8, 1.24, 2.1], [6.9, 3.67, 2.72], [5.25, 8.57, 8.15], [7.25, 1.71, 5.03], [9.59, 2.59, 3.45], [6.62, 3.45, 8.01], [3.2, 6.0, 1.54], [4.18, 4.2, 7.23], [7.63, 1.26, 8.13], [2.17, 1.48, 2.21], [9.32, 9.62, 9.06], [2.56, 9.21, 9.04], [4.38, 5.22, 5.02], [7.43, 4.13, 5.47], [0.57, 6.62, 2.17], [4.76, 1.01, 4.38], [4.52, 1.41, 9.36], [0.19, 3.91, 1.79], [9.32, 3.91, 10.17], [1.78, 5.59, 7.14], [9.74, 1.27, 5.91], [1.33, 8.81, 6.39], [6.86, 3.15, 0.01], [10.16, 10.5, 2.4], [3.59, 6.54, 9.14], [9.72, 5.16, 4.05], [2.13, 2.12, 5.21], [4.47, 3.09, 2.28], [1.03, 7.15, 9.98], [5.87, 0.0, 6.9], [8.44, 7.34, 3.17]], "Zr": [[5.95, 4.96, 6.6], [2.75, 7.9, 0.42], [10.15, 9.69, 6.87], [8.31, 2.63, 6.83], [2.76, 0.65, 8.43], [10.21, 5.65, 6.51], [8.83, 10.35, 0.72], [3.43, 1.94, 0.82], [7.67, 5.25, 3.75], [5.98, 1.84, 2.91], [2.92, 4.47, 8.84], [10.54, 5.47, 0.5], [7.58, 4.8, 9.38], [8.74, 3.07, 1.48], [4.84, 7.07, 4.36], [4.93, 4.89, 1.42], [9.02, 0.72, 4.01], [2.04, 7.58, 7.87], [7.7, 7.29, 1.07], [2.65, 4.07, 5.75], [7.09, 9.71, 8.38], [7.81, 8.35, 4.96]]}}, "density": {"method": "The volume that VASP's r²SCAN+rVV10 gave after the learned potential's quench.", "known_error": "It was 4% from the measured density (root mean square) in 45 oxide glasses and dense films.", "g_per_cm3": 4.85}, "thermal_conductivity": {"method": "Calculated by the harmonic theory of Allen and Feldman, in r²SCAN+rVV10 without spin, by our plane-wave PAW DFT code. That relaxed the cell's atoms again at its volume, to 0.003 eV/Å, and found its force constants by perturbation theory, at 500 eV and Γ. They were interpolated to 4×4×4 wavevectors, with the long-ranged forces of the Born charges. A mode's diffusivity sums its couplings to the others by the heat flux, and we gave that sum's delta function a Gaussian's standard deviation of 1.3 meV, which is four spacings of the lower half of the modes. The modes have Bose–Einstein statistics, and the structure is frozen at every temperature. Anharmonicity, the long free paths of sound waves, any electrons' heat and a film's interfaces are left out.", "known_error": "It usually reads low, and it failed its check on films. For about 55 bulk oxide glasses at room temperature, it gave a median 0.8 of the measured value, and 0.65 to 1.1 for eight in ten. About a quarter of those were measured as diffusivities, which we multiplied by our own heat capacities. For 19 oxide and nitride films the median was 0.8 too, but that range was 0.5 to 1.6, and it predicted the changes between one laboratory's films no better than assuming none. In–Zn and In–Ga–Zn oxides read 0.45 to 0.75, and no oxide of Hf or Zr could be checked. Other temperatures are nearly unchecked, and the cold values can be much lower still, as Si₃N₄'s was at 100 K.", "at_300_k_w_per_m_k": 1.11, "along_x_y_and_z_at_300_k_w_per_m_k": [1.11, 1.12, 1.1], "by_temperature_w_per_m_k": {"100 K": 0.475, "150 K": 0.713, "200 K": 0.891, "250 K": 1.02, "300 K": 1.11, "400 K": 1.23, "500 K": 1.29, "600 K": 1.33}}, "dielectric_response": {"method": "Perturbation theory in r²SCAN+rVV10 by our DFT code, on a shifted 2×2×2 mesh, with the ions' part from the harmonic modes at Γ. One soft mode can dominate that part in a cell.", "known_error": "These weren't themselves checked against measurements. In 356 oxide cells both constants were a median 2% above those of a method in VASP, whose static constant erred by about 25% against measured oxides. That one was 1.6 to 1.8 times too high for five of nine films with much La or Zr, and only 0.4 to 0.6 of the four highest measured constants, those of Nb₂O₅, SrTa₂O₆, LaLuO₃ and a bismuth borate.", "electronic_dielectric_constant": 4.13, "static_dielectric_constant": 21.4, "mean_born_charges_e": {"Al": 3.04, "O": -2.33, "Zr": 4.94}}, "run_times": ["r²SCAN+rVV10 relaxation, perturbation theory with a field and Allen–Feldman sums in our DFT code (101 atoms): 488 s on 16 vCPUs (AMD EPYC)."]}